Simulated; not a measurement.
{"formula": "Na2MgZnBi2", "space_group": "Ibam", "property": "Bader charges", "method": {"name": "r²SCAN+rVV10, with Bader's analysis of the density", "program": "our DFT code", "known_error": "In our tests on over 100 crystals, our DFT code's and VASP's mean charges of an element differed by 0.01 e in the median, and by about 0.3 e at most, in perchlorates, where our DFT code's match a calculation with all the electrons."}, "notes": ["A Bader charge is not an oxidation state: in a salt it's usually smaller, and in an alloy it also counts how the atoms share the space.", "Our own script averages the atoms' charges, and gives any maximum of the density on a bond between two like atoms of a non-metal or metalloid to those atoms.", "The values leave out spin–orbit coupling.", "The remaining notes are on the crystal's structure and ground state.", "Without spin–orbit coupling, the gap in r²SCAN+rVV10 of a compound of Pb, Bi or Po can be far wider than the real one, as it is in PbTe and Bi₂Te₃.", "With spin–orbit coupling a gap in r²SCAN+rVV10 is usually too narrow, so it needn't be nearer the real one than the gap without."], "structure": {"cell": {"a": 6.389, "b": 15.318, "c": 6.576}, "sites": [["Na", "8j", 0.2471, 0.327, 0], ["Mg", "4a", 0, 0, 0.25], ["Zn", "4b", 0.5, 0, 0.25], ["Bi", "8j", 0.2402, 0.6155, 0]], "relaxed_in": "r²SCAN+rVV10", "starting_structure": "a calculated one from the Alexandria database"}, "values": {"mean_charges_e": {"Na": 0.82, "Mg": 1.52, "Zn": 0.16, "Bi": -1.66}, "mean_basin_volumes_Å3": {"Na": 10.9, "Mg": 7.7, "Zn": 19.7, "Bi": 55.8}}, "ground_state": {"method": "r²SCAN+rVV10", "program": "our DFT code", "energy_above_hull_meV_per_atom": 9, "magnetic_order": "none"}, "run_times": {"this_property": ["Our DFT code, r²SCAN+rVV10 single point with Bader charges (12 atoms, 120 k-points): 43 s on 4 vCPUs (Intel Xeon)."]}}